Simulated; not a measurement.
{"formula": "SrYGa3", "space_group": "Cmcm", "property": "electric field gradients and quadrupole couplings", "method": {"name": "r²SCAN", "program": "dft", "known_error": "In our tests on 74 crystals, 83 quadrupole couplings of various elements lay typically 10% from the measured ones, and within 25% four times in five, though small ones can be far off."}, "notes": ["The gradients are for atoms at rest. Vzz is the tensor's principal value of largest size. A coupling is the size of eQVzz/h, for the isotope's tabulated quadrupole moment Q (Stone, IAEA, INDC(NDS)-0833, 2021). A site's number counts its element's sites in the structure's order."], "caution": "Some of these results are doubtful; see the notes after them.", "values": {"sites": {"Sr": {"Vzz_1e21_V_per_m2": -0.6, "asymmetry": 0.43, "isotope": "87Sr", "quadrupole_coupling_size_MHz": 4.39, "highest_NQR_line_MHz": 0.72}, "Y": {"Vzz_1e21_V_per_m2": 1.27, "asymmetry": 0.39}, "Ga1": {"Vzz_1e21_V_per_m2": 3.53, "asymmetry": 0.32, "Vzz_axis": "along a", "isotope": "69Ga", "quadrupole_coupling_size_MHz": 14.6, "highest_NQR_line_MHz": 7.43}, "Ga2": {"Vzz_1e21_V_per_m2": -1.37, "asymmetry": 0.75, "Vzz_axis": "along b (towards a neighbouring Ga)", "isotope": "69Ga", "quadrupole_coupling_size_MHz": 5.68, "highest_NQR_line_MHz": 3.09}, "Ga3": {"Vzz_1e21_V_per_m2": 2.71, "asymmetry": 0.03, "Vzz_axis": "along a", "isotope": "69Ga", "quadrupole_coupling_size_MHz": 11.2, "highest_NQR_line_MHz": 5.61}}}, "structure": {"cell": {"a": 4.275, "b": 27.294, "c": 4.232}, "sites": [["Sr", "4c", 0, 0.199, 0.25], ["Y", "4c", 0, 0.9346, 0.25], ["Ga", "4c", 0, 0.3418, 0.25], ["Ga", "4c", 0, 0.5222, 0.25], ["Ga", "4c", 0, 0.6104, 0.25]], "relaxed_in": "r²SCAN", "starting_structure": "a guess, made by putting other elements into a known structure and scaling its cell"}, "ground_state": {"method": "r²SCAN", "program": "dft", "energy_above_hull_meV_per_atom": 32, "magnetic_order": "none"}, "notes_on_the_results": {"notes": ["By Löwdin's projections, Ga1's p orbital along the axis of Vzz holds 0.80 electrons, and the two across it 0.82 each on average; Ga2's p orbital along the axis of Vzz holds 0.80 electrons, and the two across it 0.84 each on average; Ga3's p orbital along the axis of Vzz holds 0.84 electrons, and the two across it 0.78 each on average. These counts move charge from anions to cations, so they compare only between sites with like neighbours, and to about 0.03 electron. In our tests an imbalance of under 0.2 electron followed the gradient poorly.", "At Sr and Y, a coarser mesh of k-points may change the gradient by up to a quarter, or by 0.04 × 10²¹ V/m² where it is small."]}, "run_times": {"this_property": ["r²SCAN single point with electric field gradients, 2 runs (10 atoms): 13 s (720 k-points) and 35 s (1,568 k-points) on 16 vCPUs (AMD EPYC).", "r²SCAN single point (10 atoms, 384 k-points): 47 s on 4 vCPUs (AMD EPYC).", "Together these used 16 vCPU-minutes."]}}